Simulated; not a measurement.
{"formula": "CsMgCl3·6H2O", "space_group": "C2/c", "property": "a calculation that gave no result", "of": {"calculation": "Bader's analysis"}, "method": {"name": "Bader's analysis, for the crystal as relaxed in r²SCAN", "program": "dft"}, "notes": ["The remaining notes are on the crystal's structure and ground state.", "The gap in r²SCAN is typically 20 to 30% too narrow, by our tests."], "structure": {"cell": {"a": 9.462, "b": 9.666, "c": 13.523, "beta": 90.35}, "sites": [["Cs", "4e", 0, 0.4818, 0.25], ["Mg", "4a", 0, 0, 0], ["O", "8f", 0.0842, 0.1887, 0.9623], ["O", "8f", 0.0971, 0.0107, 0.137], ["O", "8f", 0.1805, 0.093, 0.4441], ["H", "8f", 0.0519, 0.2814, 0.9793], ["H", "8f", 0.1244, 0.0708, 0.6748], ["H", "8f", 0.1404, 0.1997, 0.9027], ["H", "8f", 0.146, 0.0891, 0.1669], ["H", "8f", 0.1962, 0.1426, 0.3825], ["H", "8f", 0.2262, 0.4295, 0.5298], ["Cl", "4b", 0, 0.5, 0], ["Cl", "8f", 0.2331, 0.2487, 0.7547]], "relaxed_in": "r²SCAN", "starting_structure": "a measured one from the Crystallography Open Database"}, "ground_state": {"method": "r²SCAN", "program": "dft", "energy_above_hull_meV_per_atom": 0, "magnetic_order": "none"}, "notes_on_the_results": {"notes": ["The DFT code has no result, since this run didn't finish.", "The remaining notes are on the crystal's structure and ground state.", "The crystal's relaxation began in space group P1 with 46 atoms in the primitive cell, and ended within 0.03 Å of the higher symmetry of space group C2/c."]}, "run_times": {"this_calculation": ["r²SCAN single point with Bader charges, stopped by an error, 3 runs (46 atoms, 64 k-points): 3.5 to 4.4 min each on 16 vCPUs (AMD EPYC), summing to 12 min."]}}